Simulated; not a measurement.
{"formula": "Pd2CuIn3", "space_group": "P4/mmm", "property": "electric field gradients and quadrupole couplings", "method": {"name": "r²SCAN", "program": "our DFT code", "known_error": "In our tests on 74 crystals, 83 quadrupole couplings of various elements lay typically 10% from the measured ones, and within 25% four times in five, though small ones can be far off."}, "notes": ["The gradients are for atoms at rest. Vzz is the tensor's principal value of largest size. A coupling is the size of eQVzz/h, for the isotope's tabulated quadrupole moment Q (Stone, IAEA, INDC(NDS)-0833, 2021). A site's number counts its element's sites in the structure's order.", "Spin–orbit coupling is left out, which can move the gradients at and beside In. In our tests it moved some heavy elements' by next to nothing, and Bi's in Bi₂Se₃ by over half.", "The gradient at Pd is what is left of large parts that cancel. In our repeats of gradients over 0.3 × 10²¹ V/m² that passed our other checks, our DFT code's and VASP's sizes differed by over a quarter at 3 of 36 sites of Pd and 12 of 55 of Pt.", "At Pd, In1 and In2, a coarser mesh of k-points may change the gradient by up to a quarter, or by 0.04 × 10²¹ V/m² where it is small."], "structure": {"cell": {"a": 3.316, "c": 9.392}, "sites": [["Pd", "2g", 0, 0, 0.3293], ["Cu", "1a", 0, 0, 0], ["In", "1d", 0.5, 0.5, 0.5], ["In", "2h", 0.5, 0.5, 0.1631]], "relaxed_in": "r²SCAN", "starting_structure": "a calculated one from the Alexandria database"}, "values": {"sites": {"Pd": {"Vzz_1e21_V_per_m2": -0.69, "asymmetry": 0.0, "isotope": "105Pd", "quadrupole_coupling_size_MHz": 11.1, "highest_NQR_line_MHz": 3.32}, "Cu": {"Vzz_1e21_V_per_m2": -1.37, "asymmetry": 0.0, "Vzz_axis": "along c (towards a neighbouring Pd)", "isotope": "63Cu", "quadrupole_coupling_size_MHz": 7.3, "highest_NQR_line_MHz": 3.65}, "In1": {"Vzz_1e21_V_per_m2": 1.67, "asymmetry": 0.0, "isotope": "115In", "quadrupole_coupling_size_MHz": 31.1, "highest_NQR_line_MHz": 5.18}, "In2": {"Vzz_1e21_V_per_m2": -1.99, "asymmetry": 0.0, "isotope": "115In", "quadrupole_coupling_size_MHz": 37.1, "highest_NQR_line_MHz": 6.18}}}, "ground_state": {"method": "r²SCAN", "program": "our DFT code", "energy_above_hull_meV_per_atom": 110, "magnetic_order": "none"}, "notes_on_the_results": {"notes": ["By Löwdin's projections, Cu's d orbitals hold 9.78 electrons, and dxy + dx²−y² − (dxz + dyz)/2 − dz² is −0.01, with z along the axis of Vzz. These counts move charge from anions to cations, so they compare only between sites with like neighbours, and to about 0.03 electron. A positive imbalance makes Vzz more positive, but uneven p orbitals, which aren't counted, often outweigh it."]}, "run_times": {"this_property": ["Our DFT code, r²SCAN single point with electric field gradients (6 atoms, 3,888 k-points): 19 s on 16 vCPUs (Intel Xeon).", "Our DFT code, r²SCAN single point with electric field gradients (6 atoms, 1,800 k-points): 44 s on 4 vCPUs (Intel Xeon).", "Our DFT code, r²SCAN single point (6 atoms, 864 k-points): 25 s on 4 vCPUs (Intel Xeon).", "Together these used 9.7 vCPU-minutes."]}}